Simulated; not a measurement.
{"formula": "YMg3Ga2", "space_group": "Immm", "property": "Bader charges", "method": {"name": "r²SCAN, with Bader's analysis of an all-electron density by linearised augmented plane waves (LAPW), on the structure that was relaxed by PAW", "program": "The DFT code, after a first analysis in the DFT code", "known_error": "LAPW is used since a first analysis by PAW showed a very flat density between the atoms. There a small change of the density can create, remove or multiply the electrons outside the atoms, and the DFT code warns that even a small error or strain can change an atom's charge by over 1 e. We give no figure for LAPW's own error, and these values are for one functional, one volume and one k-mesh, and for its default basis. A larger basis can still change or remove a faint maximum."}, "notes": ["Sites are numbered by element in the order of the structure's list, and are given only where an element's atoms differ by 0.05 e or more.", "A Bader charge is not an oxidation state: in a salt it's usually smaller, and in an alloy it also counts how the atoms share the space.", "Our own script averages the atoms' charges, and gives any maximum of the density on a bond between two like atoms of a non-metal or metalloid to those atoms.", "Electrons between the atoms, as in an electride, count as an atom's unless the density has a maximum there."], "structure": {"cell": {"a": 4.421, "b": 8.455, "c": 13.958}, "sites": [["Y", "4i", 0, 0, 0.1277], ["Mg", "4g", 0, 0.3313, 0], ["Mg", "8l", 0, 0.1968, 0.3309], ["Ga", "4h", 0, 0.3538, 0.5], ["Ga", "4j", 0.5, 0, 0.2941]], "relaxed_in": "r²SCAN", "starting_structure": "a calculated one from the Alexandria database"}, "values": {"mean_charges_e": {"Y": 1.47, "Mg": 1.38, "Ga": -2.77}, "charges_of_unlike_sites_e": {"Mg1": 1.35, "Mg2": 1.4, "Ga1": -2.61, "Ga2": -2.94}, "mean_basin_volumes_Å3": {"Y": 18.1, "Mg": 8.7, "Ga": 42.6}, "electrons_outside_the_atoms_per_formula_unit": 0.07}, "ground_state": {"method": "r²SCAN", "program": "dft", "energy_above_hull_meV_per_atom": 41, "magnetic_order": "none"}, "notes_on_the_results": {"notes": ["The density has maxima away from the nuclei, whose 0.07 electrons per formula unit belong to no atom.", "The cell's one such maximum is faint: on the way to a nearby nucleus the density falls by only 0.16%. The charges of a formula unit's atoms add up to the electrons outside the atoms, and so depend on it too.", "No other run in this record confirms LAPW's figures."]}, "run_times": {"this_property": ["r²SCAN single point with Bader charges (12 atoms, 432 k-points): 17 s on 16 vCPUs (AMD EPYC).", "r²SCAN all-electron LAPW single point with Bader charges (12 atoms, 432 k-points): 5.2 min on 4 vCPUs (Intel Xeon).", "Together these used 26 vCPU-minutes."]}}